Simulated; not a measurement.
{"formula": "MoC", "space_group": "P6_3/mmc", "property": "the elastic constants, and the bulk, shear and Young's moduli", "method": {"name": "small strains, starting from the crystal as relaxed in vdW-DF2", "program": "VASP 6.6.1", "run_in": "vdW-DF2", "as_run": ["VASP strained the relaxed crystal, in vdW-DF2."], "in_general": "The cell is strained slightly along each independent direction, its atoms are relaxed, and the elastic constants are read from the stresses, in the ground state's own method and magnetic order. The moduli are Hill's means for a dense polycrystal at 0 K. They say how a perfect crystal gives at first, and nothing of when it yields or breaks. Our DFT code, VASP or ABINIT gives the forces and stresses, and our own scripts fit the constants to them. Outside our DFT code they also relax the atoms, and they correct VASP's stress for its cutoff."}, "notes": ["VASP strained the relaxed crystal, in vdW-DF2."], "caution": "Some of these results are doubtful; see the notes after them.", "structure": {"cell": {"a": 3.091, "c": 10.825}, "sites": [["Mo", "4f", "1/3", "2/3", 0.6201], ["C", "2a", 0, 0, 0], ["C", "2c", "1/3", "2/3", 0.25]], "relaxed_in": "vdW-DF2", "starting_structure": "a calculated one from the Materials Project"}, "values": {"bulk_modulus_in_GPa": 280, "shear_modulus_in_GPa": 102, "Young's_modulus_in_GPa": 272}, "notes_on_the_results": {"notes": ["Elastic constants in GPa (atoms relaxed under strains of about 2%, x along a and y in the plane of a and b): C₁₁ = 431, C₁₂ = 134, C₁₃ = 255, C₃₃ = 394, C₄₄ = 95.6.", "A polycrystal, by Hill's mean: bulk modulus 280 GPa, shear modulus 102 GPa, Young's modulus 272 GPa, Poisson's ratio 0.34.", "A strain moves atoms by up to 0.07 Å, so a constant may depend on the strain's size."]}, "run_times": {"this_calculation": ["The learned potential PET-OMat, finite-difference Hessian to precondition DFT's relaxation, 5 runs (8 atoms): 10 s each on 4 vCPUs (AMD EPYC), summing to 50 s.", "VASP, vdW-DF2 relaxation in a fixed cell for the elastic constants, 5 runs (8 atoms, 3,388 k-points): from 5.9 min (3 steps) to 57 min (4 steps) on 16 vCPUs, summing to 2.1 h.", "VASP, vdW-DF2 single point for the elastic constants (8 atoms, 3,388 k-points): 2.2 min on 16 vCPUs (Intel Xeon).", "Together these used 34 vCPU-hours."]}}